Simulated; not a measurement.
{"step": "CCHCHCHCCC* + O* → CCCHCHCCC* + OH*", "face": "Mo(110)", "about": "Part of a network of reactions for the thermal atomic layer deposition of Mo on itself. The slab was cut from the crystal at rev-vdW-DF2's lattice (a = 3.149 Å), and is 6.7 Å thick, with its lowest 50% of atoms held. In rev-vdW-DF2's tests of this slab with Cl, CO and an adatom, a finer k-mesh than the energies' moved an energy of adsorption by up to 0.03 eV (1.5%), a wider cell (where the site was the same) by 0.02 eV (0.8%), and more held layers by 0.02 eV (0.9%), where the percentages are of those energies' mean size. ", "method": "Plane-wave PAW DFT in our DFT code. rev-vdW-DF2 made the structures and vibrations, from starts that learned potentials proposed, and r²SCAN+rVV10, optB88-vdW and RPBE are single points on those structures. optB88-vdW is close kin to rev-vdW-DF2, so their agreement shows little, and RPBE has no dispersion, so it binds large fragments too weakly. A star marks what is adsorbed. Each fragment is alone in its cell on a clean face, where a film that grows is crowded and rough. Energies are electronic, with no zero-point energy unless they say so. The slab is Mo64, with its lowest 32 atoms held, in a cell of 1.12 nm² by 22.5 Å, with a dipole correction. Its k-mesh is 2×2 shifted for structures and 3×3 for energies, which are extrapolated from a Gaussian smearing of 0.2 eV. Each energy had a search for lower electronic states. rev-vdW-DF2's also tested for a magnet, and the other methods have spin only where it found one. Wavenumbers are with the slab held still, so by the reduced mass the stretch of a bond to one of its atoms is too low, by up to about half where that atom is much the lighter. Reactants and products are each at their lowest found, and apart, from runs that aren't among those timed here. Atoms count as bonded within 1.22 times the sum of their covalent radii plus 0.1 Å, and hollows of different stacking aren't told apart.", "search": "The learned potential PET-MAD began 18 scans and 40 guesses with the bonds half made, and refined the lowest, which it also tried at 24 other places. Another learned potential climbed from 32 copies of the lowest tops. A second search began from a low pose of CCHCHCHCCC* that DFT had relaxed. DFT tried 3 of the lowest paths, and a lower one may exist. Moves between sites and conformers are taken to be faster than the step. One calculator jumped between all these structures, which is the likely cause of any warning on its trajectory's energy.", "known_errors": ["Against 15 barriers of small molecules on Ru, Rh, Ir and NiAl, derived from measurements (three are those of functionals that match molecular beams, one of them RPBE), the mean absolute error was 0.41 eV (46% of the mean size) in rev-vdW-DF2, 0.50 (55%) in r²SCAN+rVV10, 0.35 (39%) in optB88-vdW and 0.16 (18%) in RPBE. On average rev-vdW-DF2 put the 7 from the gas 0.56 eV (77%) too low, the 5 splittings on the surface 0.29 eV (31%) too low and the 3 recombinations 0.28 eV (22%) too high. In rev-vdW-DF2, 29 differences between them of over 0.2 eV (0.87 on average) were 58% off, and 86% had the right sign. So rev-vdW-DF2 missed our pass mark (0.2 eV and 25%, with differences under 50% off and 85% right in sign). RPBE met it. Trends between faces are barely tested. No measured case had a halogen, a precursor or a large ligand, or was on Mo or a silicide.", "A random 162 steps were searched again on PET-MAD alone, about three times as hard and from another seed. In rev-vdW-DF2 its top was over 0.1 eV lower (about 14% of a typical barrier) in 24, and that much higher in 11. Only 10 of the lower ones were converged saddles that lead to the products, and those were at most 0.5 eV lower.", "As a test of the program alone, VASP made r²SCAN+rVV10 single points on the same structures for 1099 steps of smaller fragments without spin. Its barriers differed from our DFT code's by a mean 0.004 eV (0.6% of their mean size), and by at most 0.03."], "outcome": "The top is a saddle that was converged on DFT's forces, with a negative curvature along its mode. DFT relaxations from its two sides gave the structures before and after it. Those could stop at 0.05 eV/Å, so either may be a shelf and no true minimum.", "top_above_the_reactants_eV": {"rev-vdW-DF2": 1.85, "r²SCAN+rVV10": 1.94, "optB88-vdW": 1.93, "RPBE": 1.97, "range": "0.12 eV, 6% of their mean size (0.09 eV without RPBE)"}, "reaction_energy_eV": {"rev-vdW-DF2": 0.6, "r²SCAN+rVV10": 0.54, "optB88-vdW": 0.63, "RPBE": 0.66, "range": "0.12 eV, 20% of their mean size (0.09 eV without RPBE)", "signs": "agree"}, "rates": {"about": "By transition-state theory, at kT/h over the highest in free energy of the top and the two sides, with no tunnelling, diffusion or count of equivalent paths. Where two fragments meet, a constant is per site, and is to be multiplied by both coverages. The adsorbate's atoms vibrate harmonically on a rigid slab, with imaginary modes and those under 50 cm⁻¹ raised to that, which understates the entropy of what is loosely bound.", "°C": [200, 300, 400], "forward": {"rev-vdW-DF2_zero_point_change_to_the_top_eV": -0.15, "rev-vdW-DF2_prefactor_over_the_top_at_300_°C_per_s": "8.4e+12", "log10_rate_constant_per_s": {"rev-vdW-DF2": [-5.3, -2.0, 0.2], "r²SCAN+rVV10": [-6.2, -2.8, -0.4], "optB88-vdW": [-6.1, -2.7, -0.4], "RPBE": [-6.5, -3.0, -0.6], "range": [1.2, 1.0, 0.8], "range_without_RPBE": [0.9, 0.8, 0.6]}}, "backward": {"rev-vdW-DF2_zero_point_change_to_the_top_eV": -0.15, "rev-vdW-DF2_prefactor_over_the_top_at_300_°C_per_s": "7.5e+12", "log10_rate_constant_per_s": {"rev-vdW-DF2": [1.1, 3.2, 4.6], "r²SCAN+rVV10": [-0.5, 1.9, 3.5], "optB88-vdW": [0.6, 2.8, 4.3], "RPBE": [0.5, 2.7, 4.2], "range": [1.6, 1.3, 1.1], "range_without_RPBE": [1.6, 1.3, 1.1]}}}, "in_rev-vdW-DF2": {"apart": {"CCHCHCHCCC*": "C to 3 Mo (×4); C to 1 Mo (×3)", "O*": "O to 3 Mo", "CCCHCHCCC*": "C to 3 Mo (×5); C to 1 Mo (×2)", "OH*": "O to 3 Mo"}, "along_the_path": {"before": {"eV_against_the_top_on_the_structures_mesh": -1.28, "parting_C8–H9_Å": 1.1, "forming_H9–O11_Å": 2.49, "bonded": "C to 3 Mo (×4); C to 1 Mo (×3); O to 3 Mo"}, "top": {"eV_against_the_top_on_the_structures_mesh": 0.0, "parting_C8–H9_Å": 1.61, "forming_H9–O11_Å": 1.35, "bonded": "C to 3 Mo (×4); C to 1 Mo (×2); C to 2 Mo; H to 1 Mo; O to 3 Mo"}, "after": {"eV_against_the_top_on_the_structures_mesh": -1.11, "parting_C8–H9_Å": 3.67, "forming_H9–O11_Å": 0.98, "bonded": "C to 3 Mo (×5); C to 1 Mo (×2); O to 2 Mo"}}, "at_the_top": {"bonds_to_the_slab_Å": {"C1–Mo(s)": [2.03, 2.19, 2.21], "C2–Mo(s)": [2.21, 2.27, 2.32], "C3–Mo(s)": [2.11, 2.36, 2.49], "C4–Mo(s)": [2.44], "C6–Mo(s)": [2.44], "C8–Mo(s)": [2.14, 2.51], "H9–Mo(s)": [1.93], "C10–Mo(s)": [2.04, 2.14, 2.28], "O11–Mo(s)": [2.06, 2.14, 2.26]}, "own_bonds_Å": {"C1–C2": 1.38, "C2–C3": 1.42, "C3–C4": 1.43, "C4–C6": 1.41, "C6–C8": 1.42, "C8–C10": 1.41}, "bader_charge_e": -3.64, "bader_charges_e": {"C1": -0.71, "C2": -0.5, "C3": -0.46, "C4": -0.09, "C6": -0.08, "C8": -0.41, "C10": -0.76, "O11": -1.07}, "work_function_eV": {"clean": 4.84, "with_it": 4.59}, "d_band_centre_of_the_bonded_atoms_when_clean_eV": -0.21, "largest_move_of_a_slab_atom_Å": 0.25, "wavenumbers_cm-1": "1597i 168 190 235 268 295 319 325 374 378 380 410 435 469 483 508 548 556 698 791 842 867 910 1006 1119 1189 1295 1368 1415 1430 1446 3050 3069", "structure_Å": "C1 0.00 0.00 1.37; C2 1.03 -0.91 1.55; C3 1.27 -2.30 1.66; C4 0.73 -3.32 2.50; H5 -0.12 -3.10 3.15; C6 1.34 -4.60 2.57; H7 0.88 -5.37 3.19; C8 2.51 -4.92 1.83; H9 3.73 -3.88 1.83; C10 3.11 -6.10 1.38; O11 4.94 -3.47 1.41; Mo(s) -0.35 -1.73 0.03; Mo(s) -1.29 0.89 0.08; Mo(s) 1.57 0.79 0.06; Mo(s) 2.53 -1.74 0.07; Mo(s) 0.68 -4.26 0.25; Mo(s) 3.42 -4.33 -0.01; Mo(s) 1.61 -6.85 0.05; Mo(s) 4.42 -6.96 0.07; Mo(s) 5.13 -1.80 0.09; Mo(s) 6.22 -4.40 0.09"}}, "run_times": ["a search for a fragment's poses with the learned potential PET-MAD (74 atoms): 603 s on 16 vCPUs (Intel Xeon).", "a search for a step's saddles with the learned potential PET-MAD, 2 runs (75 atoms): 807 to 1,013 s each on 16 vCPUs (AMD EPYC).", "rev-vdW-DF2 search for a saddle and its ends in our DFT code, with the learned potential PET-MAD choosing the steps, 3 runs (75 atoms): 501 to 2,297 s each on 16 vCPUs (AMD EPYC, Intel Xeon).", "rev-vdW-DF2 relaxation of a slab in our DFT code (64 atoms): 29 s on 16 vCPUs (AMD EPYC).", "rev-vdW-DF2 single point on a slab in our DFT code, with a search for lower electronic states, 3 runs (64 to 75 atoms): 19 to 289 s each on 16 vCPUs (AMD EPYC).", "r²SCAN+rVV10 single point on a slab in our DFT code, with a search for lower electronic states, 2 runs (64 to 75 atoms): 123 to 471 s each on 16 vCPUs (AMD EPYC, Intel Xeon).", "optB88-vdW single point on a slab in our DFT code, with a search for lower electronic states, 2 runs (64 to 75 atoms): 37 to 76 s each on 16 vCPUs (AMD EPYC, Intel Xeon).", "RPBE single point on a slab in our DFT code, with a search for lower electronic states, 2 runs (64 to 75 atoms): 32 to 52 s each on 16 vCPUs (AMD EPYC).", "searches for saddles and their ends with a learned potential, and not DFT (75 atoms): 9 s on one shared H100.", "rev-vdW-DF2 force constants of an adsorbate by finite differences in our DFT code, 2 runs (75 atoms): 632 to 1,008 s each on 16 vCPUs (AMD EPYC, Intel Xeon)."]}